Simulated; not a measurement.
{"formula": "SrZnSb", "space_group": "C2/m", "property": "lattice thermal conductivity", "of": {"temperature_K": 300}, "method": {"name": "the phonons' Boltzmann equation with three-phonon, four-phonon and isotope scattering, and wave-like tunnelling between branches, on forces from r²SCAN+rVV10", "program": "The DFT code, phono3py 4.13 and FourPhonon 1.3, with our own scripts for the force constants", "known_error": "In our test of r²SCAN near 300 K on 44 crystals that are bonded in three dimensions, it lay typically 13% above single crystals' measured values and 50% above polycrystals', and one in ten was off by a factor of 2."}, "notes": ["The crystal is taken as perfectly ordered, and any mixing of its elements on one kind of site, as in a solid solution, would usually lower the conductivity, and greatly if their masses differ widely.", "The conductivity is a mean over directions, for the perfect lattice as it is at 0 K, whether or not that survives to this temperature.", "The force constants were fitted to the forces in 244 randomly displaced supercells, with Born charges found by perturbation theory with r²SCAN.", "The strongest bonds set the cubic forces' share, which says little of a loosely held atom.", "The carriers' medians are weighted by the heat that each mode carries, and that of the free path needn't be the product of the other two. These medians follow whichever modes still carry the heat, so more scattering can raise them.", "Branches are counted from the lowest at each wavevector.", "The phonons' mesh has 1,890 wavevectors, and a listed mode's share of the heat is that of all its equivalent wavevectors together. The modes nearest Γ also stand for the longer waves that the mesh misses, so their shares, and those of the lowest frequencies, depend on the mesh.", "Tunnelling between branches is in the conductivity, and is left out of the shares of the heat and of the medians.", "Wavevectors q are in the reciprocal axes of the conventional cell.", "The values leave out spin–orbit coupling.", "The remaining notes are on the crystal's structure and ground state.", "Without spin–orbit coupling, a narrow gap in r²SCAN+rVV10 of a compound of Sb, Te, Hg or Tl can be too wide as well as too narrow."], "values": {"conductivity_W_per_m_K": 2.3, "conductivity_by_axis_W_per_m_K": {"a": 3.0, "b": 2.4, "c": 1.6}, "principal_conductivities_W_per_m_K": [1.6, 2.4, 3.0], "isotopically_pure_conductivity_W_per_m_K": 2.3, "conductivity_in_100_nm_grains_W_per_m_K": 1.6, "conductivity_by_axis_within_one_100_nm_grain_W_per_m_K": {"a": 2.2, "b": 1.7, "c": 1.1}, "frequency_below_which_heat_is_carried_in_100_nm_grains_cm-1": {"50%": 48, "90%": 104}, "percent_of_heat_by_the_lowest_three_branches_in_100_nm_grains": 77, "lattice_thermal_diffusivity_mm2_per_s": 1.7, "isochoric_heat_capacity_MJ_per_m3_K": 1.39, "heat_carriers": {"median_free_path_nm": 27, "median_speed_km_per_s": 2.0, "median_lifetime_ps": 11, "percent_of_heat_capacity_that_carries_half_the_heat": 1.3}, "frequency_below_which_heat_is_carried_cm-1": {"50%": 39, "90%": 95}, "percent_of_heat_by_frequency_cm-1": {"0 to 20": 21, "20 to 40": 30, "40 to 60": 24, "60 to 80": 10, "80 to 100": 6, "100 to 120": 5, "over 120": 4}, "percent_of_heat_by_branch": {"1": 29, "2": 24, "3": 30, "4": 2, "5": 1, "6": 3, "7 to 18": 11}, "modes_that_carry_the_most_heat": [{"branch": 3, "at": "q = (1/7, 0, −1/9)", "equivalent_wavevectors": 2, "frequency_cm-1": 24, "speed_km_per_s": 4.0, "lifetime_ps": 69, "percent_of_heat": 2.2}, {"branch": 1, "at": "q = (0, 0, 1/9)", "equivalent_wavevectors": 2, "frequency_cm-1": 7, "speed_km_per_s": 1.3, "lifetime_ps": 450, "percent_of_heat": 1.8}, {"branch": 3, "at": "q = (0, 1/15, 0)", "equivalent_wavevectors": 2, "frequency_cm-1": 17, "speed_km_per_s": 3.6, "lifetime_ps": 65, "percent_of_heat": 1.7}, {"branch": 3, "at": "q = (1/7, 1/15, −1/9)", "equivalent_wavevectors": 4, "frequency_cm-1": 30, "speed_km_per_s": 3.8, "lifetime_ps": 34, "percent_of_heat": 1.7}, {"branch": 3, "at": "q = (1/7, 1/15, 0)", "equivalent_wavevectors": 4, "frequency_cm-1": 26, "speed_km_per_s": 4.0, "lifetime_ps": 29, "percent_of_heat": 1.6}, {"branch": 1, "at": "q = (0, 1/15, 0)", "equivalent_wavevectors": 2, "frequency_cm-1": 7, "speed_km_per_s": 1.5, "lifetime_ps": 300, "percent_of_heat": 1.4}, {"branch": 2, "at": "q = (1/7, 0, 0)", "equivalent_wavevectors": 2, "frequency_cm-1": 10, "speed_km_per_s": 2.3, "lifetime_ps": 140, "percent_of_heat": 1.3}, {"branch": 3, "at": "q = (0, 1/15, 1/9)", "equivalent_wavevectors": 4, "frequency_cm-1": 24, "speed_km_per_s": 3.2, "lifetime_ps": 33, "percent_of_heat": 1.2}], "heat_capacity_weighted_anharmonic_linewidth_percent_of_frequency": 2.1, "cubic_forces_at_classical_thermal_displacements_percent_of_harmonic": 19, "four_phonon_percent_of_heat_carrying_phonons_scattering": 7, "tunnelling_percent_of_conductivity": 4}, "structure": {"cell": {"a": 11.036, "b": 4.645, "c": 6.903, "beta": 99.2}, "sites": [["Sr", "4i", 0.122, 0, 0.2694], ["Zn", "4i", 0.3976, 0, 0.0644], ["Sb", "4i", 0.1731, 0, 0.7631]], "relaxed_in": "r²SCAN+rVV10", "starting_structure": "a calculated one from the Alexandria database"}, "ground_state": {"method": "r²SCAN+rVV10", "program": "dft", "energy_above_hull_meV_per_atom": 90, "magnetic_order": "none"}, "notes_on_the_results": {"notes": ["The direction of the lowest principal value lies 5° from the normal to a and b.", "The conductivity would be 8% higher without four-phonon scattering, and 1% lower in the relaxation-time approximation.", "Our own correction for the longest sound waves, which phono3py's mesh samples poorly, gives 10% of the conductivity.", "The grains' walls are taken to scatter every phonon. The conductivity in grains includes 0.10 W/(m K) of tunnelling, which was calculated again with the walls' scattering added to the modes' widths. The values by axis within one grain include tunnelling.", "Tunnelling isn't calculated again for the mean values without four-phonon scattering and with one isotope of each element, but is held at 0.10 W/(m K).", "By the fitted force constants, the lowest optical mode at Γ is 74 cm⁻¹, with 47% of its kinetic energy on Sr, 42% on Sb and 11% on Zn; and the lowest mode of the waves that double the cell, at q = (0, 0, 1/2), is 20 cm⁻¹, moving the atoms mostly along b, with 44% of its kinetic energy on Sb, 30% on Sr and 26% on Zn. Under 40 cm⁻¹ the fit can be off by tens of cm⁻¹, and can hide a weak instability. A mode can be low because its atoms are heavy, so these shares needn't show which atom is held most loosely.", "A separate calculation of its harmonic spectrum, by frozen waves, found no imaginary mode at its own wavevectors."]}, "run_times": {"this_property": ["Drawing of randomly displaced supercells: 1 s on 4 vCPUs (Intel Xeon).", "r²SCAN+rVV10 single point, 120 runs: from 6 s (24 atoms, 12 k-points) to 20 s (30 atoms, 3×3×3 k-mesh) on 16 vCPUs, summing to 21 min.", "r²SCAN+rVV10 single point, 128 runs: from 9 s (18 atoms, 2×2×2 k-mesh) to 35 s (24 atoms, 9 k-points) on 4 vCPUs (AMD EPYC), summing to 42 min.", "r²SCAN DFPT permittivity and Born charges with their ground state (6 atoms, 240 k-points, further k-points of its own for the field's response): 57 s on 16 vCPUs (AMD EPYC).", "phono3py and FourPhonon, phonon Boltzmann transport with three-phonon scattering and randomly sampled four-phonon processes, after a fit of force constants to given forces (6 atoms, 1,890 three-phonon q-points): 6.7 min on 16 vCPUs (AMD EPYC).", "Together these used 10 vCPU-hours."]}}